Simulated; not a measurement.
{"series": "β-Hydride elimination from X in Zr(MeCp)X3, in the gas", "what_changes": "the ligand X", "about": "These values are gathered from the members' own records, and the series may have further members that aren't given here. A pair of members is compared in the methods that have both. The methods disagree on it if two put it in opposite orders, each by more than any stated margin, and it's otherwise too close to tell if one is within that margin. Signs are counted likewise. A percentage is null where the mean size is within the margin. Agreement between methods doesn't show that they're right.", "quantities": [{"quantity": "the reaction's enthalpy at 298 K, in kJ/mol", "methods_and_checks": ["Single points, in Gaussian bases, on PBE0-D3(BJ) structures, with shared vibrational and spin–orbit terms. CCSD(T) is in a triple-zeta basis, with MP2's correction to quadruple zeta. A member may never have been made. The check that follows covers only the members that are marked as within it. On 16 measured enthalpies of reductive elimination (of H2, CH4, SiH4 or a halogen, mostly from groups 13 and 14), ωB97M-V is off by a mean of 11 kJ/mol (3.7%), and passes the marks that were set beforehand."], "members": [{"member": "Zr(MeCp)Et3 (X = Et)", "ωB97M-V": 100.6, "PBE0-D3(BJ)": 111.5, "r²SCAN-D4": 103.9, "ωB97M(2)": 100.2, "CCSD(T)": 98.1}, {"member": "Zr(MeCp)(NMe2)3 (X = NMe2, dimethylamido)", "ωB97M-V": 175.6, "PBE0-D3(BJ)": 187.9, "r²SCAN-D4": 183.3, "ωB97M(2)": 179.0, "CCSD(T)": 176.8}, {"member": "Zr(MeCp)(OiPr)3 (X = OiPr, isopropoxo)", "ωB97M-V": 203.4, "PBE0-D3(BJ)": 206.5, "r²SCAN-D4": 206.1, "ωB97M(2)": 207.0}], "agreement": {"margin": 4.0, "all methods": {"on_each_member's_sign": {"agree": 3, "disagree": 0}, "on_each_pair's_order": {"agree": 3, "disagree": 0}}, "PBE0-D3(BJ) against ωB97M-V": {"on_each_member's_sign": {"agree": 3, "disagree": 0}, "on_each_pair's_order": {"agree": 3, "disagree": 0}, "mean_difference": 8.77, "mean_absolute_difference_as_percent_of_the_mean_size": 5.5, "mean_absolute_difference_in_changes_between_members_as_percent_of_their_mean_size": 8.9}, "r²SCAN-D4 against ωB97M-V": {"on_each_member's_sign": {"agree": 3, "disagree": 0}, "on_each_pair's_order": {"agree": 3, "disagree": 0}, "mean_difference": 4.57, "mean_absolute_difference_as_percent_of_the_mean_size": 2.9, "mean_absolute_difference_in_changes_between_members_as_percent_of_their_mean_size": 4.9}, "ωB97M(2) against ωB97M-V": {"on_each_member's_sign": {"agree": 3, "disagree": 0}, "on_each_pair's_order": {"agree": 3, "disagree": 0}, "mean_difference": 2.2, "mean_absolute_difference_as_percent_of_the_mean_size": 1.5, "mean_absolute_difference_in_changes_between_members_as_percent_of_their_mean_size": 3.9}, "CCSD(T) against ωB97M-V": {"on_each_member's_sign": {"agree": 2, "disagree": 0}, "on_each_pair's_order": {"agree": 1, "disagree": 0}, "mean_difference": -0.65, "mean_absolute_difference_as_percent_of_the_mean_size": 1.3, "mean_absolute_difference_in_changes_between_members_as_percent_of_their_mean_size": 4.9}}}, {"quantity": "the saddle point's enthalpy over the separate reactants at 298 K, in kJ/mol", "methods_and_checks": ["Single points, in Gaussian bases, on PBE0-D3(BJ) structures, with shared vibrational and spin–orbit terms. CCSD(T) is in a triple-zeta basis, with MP2's correction to quadruple zeta. A member may never have been made. The check that follows covers only the members that are marked as within it. A check on 9 measured activation energies (of β-hydride elimination from alkyls of B, Al and Ga, and of the decay of SiH4, Si2H6 and GeH4) missed its marks, as only 5 gave a saddle in PBE0. With ωB97M-V added for such saddles, 9 of the same cases give one, and ωB97M-V is off by a mean of 10 kJ/mol (6.3%), and most on Si2H6, whose saddle lies under its products. Its changes between like molecules are 83% off, and too few are clear for a verdict."], "members": [{"member": "Zr(MeCp)Et3 (X = Et)", "note": "PBE0-D3(BJ) gave no saddle here that could be followed down to both sides, so for this barrier the structures and vibrations of the saddle and the reactants are ωB97M-V's. In enthalpy the saddle lies below the separate products, so parting those takes more than this barrier.", "ωB97M-V": 94.8, "PBE0-D3(BJ)": 102.3, "r²SCAN-D4": 94.7, "ωB97M(2)": 95.4, "CCSD(T)": 94.6}, {"member": "Zr(MeCp)(NMe2)3 (X = NMe2, dimethylamido)", "note": "In enthalpy the saddle lies below the separate products, so parting those takes more than this barrier.", "ωB97M-V": 174.4, "PBE0-D3(BJ)": 190.2, "r²SCAN-D4": 181.3, "ωB97M(2)": 177.1, "CCSD(T)": 174.0}, {"member": "Zr(MeCp)(OiPr)3 (X = OiPr, isopropoxo)", "note": "PBE0-D3(BJ) gave no saddle here that could be followed down to both sides, so for this barrier the structures and vibrations of the saddle and the reactants are ωB97M-V's. In enthalpy the saddle lies below the separate products, so parting those takes more than this barrier.", "ωB97M-V": 183.1, "PBE0-D3(BJ)": 189.9, "r²SCAN-D4": 181.2, "ωB97M(2)": 189.5}], "agreement": {"margin": 4.0, "all methods": {"on_each_member's_sign": {"agree": 3, "disagree": 0}, "on_each_pair's_order": {"agree": 2, "disagree": 0, "too_close_to_tell": 1}}, "PBE0-D3(BJ) against ωB97M-V": {"on_each_member's_sign": {"agree": 3, "disagree": 0}, "on_each_pair's_order": {"agree": 2, "disagree": 0, "too_close_to_tell": 1}, "mean_difference": 10.0, "mean_absolute_difference_as_percent_of_the_mean_size": 6.7, "mean_absolute_difference_in_changes_between_members_as_percent_of_their_mean_size": 10.2}, "r²SCAN-D4 against ωB97M-V": {"on_each_member's_sign": {"agree": 3, "disagree": 0}, "on_each_pair's_order": {"agree": 2, "disagree": 0, "too_close_to_tell": 1}, "mean_difference": 1.63, "mean_absolute_difference_as_percent_of_the_mean_size": 2.0, "mean_absolute_difference_in_changes_between_members_as_percent_of_their_mean_size": 10.0}, "ωB97M(2) against ωB97M-V": {"on_each_member's_sign": {"agree": 3, "disagree": 0}, "on_each_pair's_order": {"agree": 3, "disagree": 0}, "mean_difference": 3.23, "mean_absolute_difference_as_percent_of_the_mean_size": 2.1, "mean_absolute_difference_in_changes_between_members_as_percent_of_their_mean_size": 6.6}, "CCSD(T) against ωB97M-V": {"on_each_member's_sign": {"agree": 2, "disagree": 0}, "on_each_pair's_order": {"agree": 1, "disagree": 0}, "mean_difference": -0.3, "mean_absolute_difference_as_percent_of_the_mean_size": 0.2, "mean_absolute_difference_in_changes_between_members_as_percent_of_their_mean_size": 0.3}}}]}